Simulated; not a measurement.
{"series": "The ions of YEt₃₋ₙClₙ, in the gas", "what_changes": "the number of Et ligands that Cl replaces, n", "about": "These values are gathered from the members' own records, and the series may have further members that aren't given here. A pair of members is compared in the methods that have both. The methods disagree on it if two put it in opposite orders, each by more than any stated margin, and it's otherwise too close to tell if one is within that margin. Signs are counted likewise. A percentage is null where the mean size is within the margin. Agreement between methods doesn't show that they're right.", "quantities": [{"quantity": "the vertical ionisation energy, in eV", "methods_and_checks": ["Single points in PySCF, in a triple-zeta basis with diffuse functions (quadruple zeta for CCSD(T)), on ωB97X-D3(BJ) structures, with a shared spin–orbit shift and, unless the value is vertical, zero-point energy. A member may never have been made. The check that follows covers only the members that are marked as within it. On 24 measured vertical ionisation energies of transition metals' compounds (d⁰ and d¹⁰ halides and oxides, metallocenes and two carbonyls), ωB97M-V is off by a mean of 0.22 eV (2.3%), which passes the limit of 5% that was set beforehand, as do its trends."], "members": [{"member": "YEtCl2", "note": "YEtCl2 has 1 further Y–C contact at a bonding distance (2.68 Å) and 1 further Y–H contact at a bonding distance (2.26 Å).", "ωB97M-V": 9.02, "PBE0-D3(BJ)": 8.86, "r²SCAN-D4": 8.71, "B2GP-PLYP-D3(BJ)": 8.92, "CCSD(T)": 8.99}, {"member": "YCl3", "ωB97M-V": 11.57, "PBE0-D3(BJ)": 10.98, "r²SCAN-D4": 10.68, "B2GP-PLYP-D3(BJ)": 11.35, "CCSD(T)": 11.66}], "agreement": {"margin": 0.05, "all methods": {"on_each_member's_sign": {"agree": 2, "disagree": 0}, "on_each_pair's_order": {"agree": 1, "disagree": 0}}, "PBE0-D3(BJ) against ωB97M-V": {"on_each_member's_sign": {"agree": 2, "disagree": 0}, "on_each_pair's_order": {"agree": 1, "disagree": 0}, "mean_difference": -0.375, "mean_absolute_difference_as_percent_of_the_mean_size": 3.6, "mean_absolute_difference_in_changes_between_members_as_percent_of_their_mean_size": 16.9}, "r²SCAN-D4 against ωB97M-V": {"on_each_member's_sign": {"agree": 2, "disagree": 0}, "on_each_pair's_order": {"agree": 1, "disagree": 0}, "mean_difference": -0.6, "mean_absolute_difference_as_percent_of_the_mean_size": 5.8, "mean_absolute_difference_in_changes_between_members_as_percent_of_their_mean_size": 22.7}, "B2GP-PLYP-D3(BJ) against ωB97M-V": {"on_each_member's_sign": {"agree": 2, "disagree": 0}, "on_each_pair's_order": {"agree": 1, "disagree": 0}, "mean_difference": -0.16, "mean_absolute_difference_as_percent_of_the_mean_size": 1.6, "mean_absolute_difference_in_changes_between_members_as_percent_of_their_mean_size": 4.7}, "CCSD(T) against ωB97M-V": {"on_each_member's_sign": {"agree": 2, "disagree": 0}, "on_each_pair's_order": {"agree": 1, "disagree": 0}, "mean_difference": 0.03, "mean_absolute_difference_as_percent_of_the_mean_size": 0.6, "mean_absolute_difference_in_changes_between_members_as_percent_of_their_mean_size": 4.7}}}, {"quantity": "the adiabatic ionisation energy, in eV", "methods_and_checks": ["Single points in PySCF, in a triple-zeta basis with diffuse functions (quadruple zeta for CCSD(T)), on ωB97X-D3(BJ) structures, with a shared spin–orbit shift and, unless the value is vertical, zero-point energy. A member may never have been made. Each ion has the lowest form that any start reached. Other isomers weren't searched for, and may lie lower. The check that follows covers only the members that are marked as within it. On 23 measured adiabatic ionisation energies of transition metals' compounds (small oxides, carbonyls, Cp compounds and three monofluorides), ωB97M-V is off by a mean of 0.22 eV (2.9%), which passes the limit of 5% that was set beforehand, as do its trends."], "members": [{"member": "YEtCl2", "note": "YEtCl2 has 1 further Y–C contact at a bonding distance (2.68 Å) and 1 further Y–H contact at a bonding distance (2.26 Å).", "ωB97M-V": 8.08, "PBE0-D3(BJ)": 7.95, "r²SCAN-D4": 7.82, "B2GP-PLYP-D3(BJ)": 8.01, "CCSD(T)": 8.1}, {"member": "YCl3", "ωB97M-V": 10.6, "PBE0-D3(BJ)": 10.4, "r²SCAN-D4": 10.32, "B2GP-PLYP-D3(BJ)": 10.6, "CCSD(T)": 10.72}], "agreement": {"margin": 0.05, "all methods": {"on_each_member's_sign": {"agree": 2, "disagree": 0}, "on_each_pair's_order": {"agree": 1, "disagree": 0}}, "PBE0-D3(BJ) against ωB97M-V": {"on_each_member's_sign": {"agree": 2, "disagree": 0}, "on_each_pair's_order": {"agree": 1, "disagree": 0}, "mean_difference": -0.165, "mean_absolute_difference_as_percent_of_the_mean_size": 1.8, "mean_absolute_difference_in_changes_between_members_as_percent_of_their_mean_size": 2.8}, "r²SCAN-D4 against ωB97M-V": {"on_each_member's_sign": {"agree": 2, "disagree": 0}, "on_each_pair's_order": {"agree": 1, "disagree": 0}, "mean_difference": -0.27, "mean_absolute_difference_as_percent_of_the_mean_size": 2.9, "mean_absolute_difference_in_changes_between_members_as_percent_of_their_mean_size": 0.8}, "B2GP-PLYP-D3(BJ) against ωB97M-V": {"on_each_member's_sign": {"agree": 2, "disagree": 0}, "on_each_pair's_order": {"agree": 1, "disagree": 0}, "mean_difference": -0.035, "mean_absolute_difference_as_percent_of_the_mean_size": 0.4, "mean_absolute_difference_in_changes_between_members_as_percent_of_their_mean_size": 2.8}, "CCSD(T) against ωB97M-V": {"on_each_member's_sign": {"agree": 2, "disagree": 0}, "on_each_pair's_order": {"agree": 1, "disagree": 0}, "mean_difference": 0.07, "mean_absolute_difference_as_percent_of_the_mean_size": 0.7, "mean_absolute_difference_in_changes_between_members_as_percent_of_their_mean_size": 4.0}}}, {"quantity": "the adiabatic electron affinity, in eV", "methods_and_checks": ["Single points in PySCF, in a triple-zeta basis with diffuse functions (quadruple zeta for CCSD(T)), on ωB97X-D3(BJ) structures, with a shared spin–orbit shift and, unless the value is vertical, zero-point energy. A member may never have been made. Each ion has the lowest form that any start reached. Other isomers weren't searched for, and may lie lower. The check that follows covers only the members that are marked as within it. On 36 measured adiabatic electron affinities of transition metals' compounds (mostly oxides and carbonyls, with only two halides), ωB97M-V is off by a mean of 0.20 eV (9.8%), which passes the limit of 12% that was set beforehand, as do its trends."], "members": [{"member": "YEtCl2", "note": "YEtCl2 has 1 further Y–C contact at a bonding distance (2.68 Å) and 1 further Y–H contact at a bonding distance (2.26 Å). YEtCl2⁻ has 1 stretched or broken Y–H bond (3.32 Å). So this value isn't comparable with an intact ion's.", "ωB97M-V": 0.94, "PBE0-D3(BJ)": 1.06, "r²SCAN-D4": 1.08, "B2GP-PLYP-D3(BJ)": 1.05, "CCSD(T)": 1.1}, {"member": "YCl3", "ωB97M-V": 1.45, "PBE0-D3(BJ)": 1.54, "r²SCAN-D4": 1.59, "B2GP-PLYP-D3(BJ)": 1.52, "CCSD(T)": 1.55}], "agreement": {"margin": 0.05, "all methods": {"on_each_member's_sign": {"agree": 2, "disagree": 0}, "on_each_pair's_order": {"agree": 1, "disagree": 0}}, "PBE0-D3(BJ) against ωB97M-V": {"on_each_member's_sign": {"agree": 2, "disagree": 0}, "on_each_pair's_order": {"agree": 1, "disagree": 0}, "mean_difference": 0.105, "mean_absolute_difference_as_percent_of_the_mean_size": 8.8, "mean_absolute_difference_in_changes_between_members_as_percent_of_their_mean_size": 5.9}, "r²SCAN-D4 against ωB97M-V": {"on_each_member's_sign": {"agree": 2, "disagree": 0}, "on_each_pair's_order": {"agree": 1, "disagree": 0}, "mean_difference": 0.14, "mean_absolute_difference_as_percent_of_the_mean_size": 11.7, "mean_absolute_difference_in_changes_between_members_as_percent_of_their_mean_size": 0.0}, "B2GP-PLYP-D3(BJ) against ωB97M-V": {"on_each_member's_sign": {"agree": 2, "disagree": 0}, "on_each_pair's_order": {"agree": 1, "disagree": 0}, "mean_difference": 0.09, "mean_absolute_difference_as_percent_of_the_mean_size": 7.5, "mean_absolute_difference_in_changes_between_members_as_percent_of_their_mean_size": 7.8}, "CCSD(T) against ωB97M-V": {"on_each_member's_sign": {"agree": 2, "disagree": 0}, "on_each_pair's_order": {"agree": 1, "disagree": 0}, "mean_difference": 0.13, "mean_absolute_difference_as_percent_of_the_mean_size": 10.9, "mean_absolute_difference_in_changes_between_members_as_percent_of_their_mean_size": 11.8}}}, {"quantity": "the peak of the total cross section for ionisation by electrons, in Å²", "methods_and_checks": ["The binary-encounter-Bethe (BEB) model, on PySCF's Hartree–Fock orbitals with its threshold moved to DFT's ionisation energy, or on G₀W₀'s levels from ωB97X-D3(BJ). Both have core potentials beyond Ne. On 1 measured peak cross section of a transition metal's compound, BEB on Hartree–Fock's levels is off by 0.30 Å² (2.0%), but that is too few to judge."], "members": [{"member": "YEtCl2", "note": "YEtCl2 has 1 further Y–C contact at a bonding distance (2.68 Å) and 1 further Y–H contact at a bonding distance (2.26 Å).", "BEB on Hartree–Fock's levels": 15.9, "BEB on G₀W₀'s levels": 17.7}, {"member": "YCl3", "BEB on Hartree–Fock's levels": 13.1, "BEB on G₀W₀'s levels": 14.6}], "agreement": {"BEB on G₀W₀'s levels against BEB on Hartree–Fock's levels": {"on_each_member's_sign": {"agree": 2, "disagree": 0}, "on_each_pair's_order": {"agree": 1, "disagree": 0}, "mean_difference": 1.65, "mean_absolute_difference_as_percent_of_the_mean_size": 11.4, "mean_absolute_difference_in_changes_between_members_as_percent_of_their_mean_size": 10.7}}}, {"quantity": "the mean static electronic polarisability, in Å³", "methods_and_checks": ["ωB97M-V without its VV10 term, in PySCF, with all electrons in x2c-TZVPPall and diffuse functions. The polarisability is the electronic part alone, from the dipole in small static fields. The check that follows covers only the members that are marked as within it. On 16 measured polarisabilities (of hydrides, halides, three metallocenes and OsO4), ωB97M-V is off by a mean of 0.31 Å³ (3.6%), which passes the limit of 6% that was set beforehand, as do its trends."], "members": [{"member": "YEtCl2", "note": "YEtCl2 has 1 further Y–C contact at a bonding distance (2.68 Å) and 1 further Y–H contact at a bonding distance (2.26 Å).", "ωB97M-V": 13.6}, {"member": "YCl3", "ωB97M-V": 11.7}]}]}